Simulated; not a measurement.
{"formula": "La4Pd12In", "space_group": "Im-3m", "property": "electric field gradients and quadrupole couplings", "method": {"name": "r²SCAN", "program": "our DFT code", "known_error": "In our tests on 74 crystals, 83 quadrupole couplings of various elements lay typically 10% from the measured ones, and within 25% four times in five, though small ones can be far off."}, "notes": ["The gradients are for atoms at rest. Vzz is the tensor's principal value of largest size. A coupling is the size of eQVzz/h, for the isotope's tabulated quadrupole moment Q (Stone, IAEA, INDC(NDS)-0833, 2021). A site's number counts its element's sites in the structure's order.", "Spin–orbit coupling is left out, which can move the gradients at and beside In. In our tests it moved some heavy elements' by next to nothing, and Bi's in Bi₂Se₃ by over half."], "caution": "Some of these results are doubtful; see the notes after them.", "values": {"sites": {"La": {"Vzz_1e21_V_per_m2": -2.93, "asymmetry": 0.0, "Vzz_axis": "along ⟨111⟩", "isotope": "139La", "quadrupole_coupling_size_MHz": 14.6, "highest_NQR_line_MHz": 3.13}, "Pd1": {"Vzz_1e21_V_per_m2": -10.5, "asymmetry": 0.0, "isotope": "105Pd", "quadrupole_coupling_size_MHz": 167, "highest_NQR_line_MHz": 50.2}, "Pd2": {"Vzz_1e21_V_per_m2": -6.93, "asymmetry": 0.0, "isotope": "105Pd", "quadrupole_coupling_size_MHz": 111, "highest_NQR_line_MHz": 33.2}, "In": {"Vzz_1e21_V_per_m2": 0.0}}}, "structure": {"cell": {"a": 8.694}, "sites": [["La", "8c", 0.25, 0.25, 0.25], ["Pd", "12d", 0.25, 0, 0.5], ["Pd", "12e", 0.3042, 0, 0], ["In", "2a", 0, 0, 0]], "relaxed_in": "r²SCAN", "starting_structure": "a calculated one from the Alexandria database"}, "ground_state": {"method": "r²SCAN", "program": "our DFT code", "energy_above_hull_meV_per_atom": 0, "magnetic_order": "none"}, "notes_on_the_results": {"notes": ["Among the atoms of La, Vzz lies along 4 different directions.", "The gradient at Pd1 and Pd2 is what is left of large parts that cancel. In our repeats of gradients over 0.3 × 10²¹ V/m² that passed our other checks, our DFT code's and VASP's sizes differed by over a quarter at 3 of 36 sites of Pd and 12 of 55 of Pt.", "At Pd1 and Pd2, a coarser mesh of k-points may change the gradient by up to a quarter, or by 0.04 × 10²¹ V/m² where it is small."]}, "run_times": {"this_property": ["Our DFT code, r²SCAN single point with electric field gradients (17 atoms, 9×9×9 k-mesh): 9 s on 16 vCPUs (AMD EPYC).", "Our DFT code, r²SCAN single point with electric field gradients (17 atoms, 7×7×7 k-mesh): 19 s on 4 vCPUs (AMD EPYC).", "Together these used 3.7 vCPU-minutes."]}}